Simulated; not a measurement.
{"material": "amorphous Co₅₀Fe₂₁Zr₁₇Nb₁₂", "nominal_atomic_percent": {"Co": 50.0, "Fe": 21.0, "Nb": 12.0, "Zr": 17.0}, "how_its_cells_were_made": "The learned potential PET-OMat-S 1.0 cooled 4 melts of about 100 atoms (starting temperature 1800 to 2000 K) at 14 to 16 K/ps, with its pressure corrected to DFT's, to 45% of their starting temperature, and then to 300 K in a few ps. VASP, in r²SCAN at one k-point, with collinear spin from a ferromagnetic start, then relaxed each glass's atoms and volume at 0 K. So fast a quench leaves more disorder than a real glass has, and the composition may really crystallise or unmix.", "cell": "Number 3 of 4. One cell's values scatter about the glass's.", "atoms_in_the_cell": {"Co": 50, "Fe": 21, "Nb": 12, "Zr": 17}, "structure": {"method": "A learned potential's quench, relaxed in r²SCAN by VASP.", "cubic_cell_side_angstrom": 11.131, "positions_angstrom": {"Co": [[2.38, 4.11, 9.06], [1.54, 2.38, 2.04], [5.83, 6.08, 5.25], [8.53, 11.04, 9.15], [1.71, 1.83, 8.57], [9.08, 3.14, 6.82], [0.25, 5.42, 9.47], [2.53, 0.4, 1.39], [9.03, 4.21, 3.09], [1.57, 0.12, 10.41], [9.99, 6.34, 1.97], [10.51, 0.76, 10.47], [4.8, 5.91, 3.09], [5.77, 0.69, 7.07], [4.87, 4.42, 1.25], [6.83, 2.53, 5.97], [7.36, 2.14, 8.3], [9.61, 8.14, 3.82], [1.46, 5.29, 5.01], [0.77, 9.74, 3.4], [3.33, 6.62, 5.2], [0.34, 4.36, 2.89], [10.36, 4.58, 0.5], [7.62, 9.33, 2.98], [0.17, 3.66, 7.87], [4.96, 1.43, 4.78], [9.54, 9.26, 7.81], [4.99, 9.57, 8.33], [4.7, 7.5, 9.43], [6.52, 4.43, 7.44], [3.04, 1.42, 6.32], [3.85, 2.63, 2.48], [1.67, 5.87, 7.37], [9.46, 10.89, 2.98], [9.06, 6.96, 8.4], [10.25, 8.77, 1.73], [5.9, 8.89, 1.11], [6.08, 6.47, 0.48], [7.83, 1.73, 2.26], [10.74, 3.79, 5.12], [1.54, 9.19, 0.93], [5.04, 8.14, 6.17], [6.1, 2.22, 0.7], [6.75, 5.9, 9.48], [8.5, 0.76, 6.78], [10.26, 5.99, 4.32], [8.38, 2.06, 10.54], [3.29, 9.46, 2.4], [1.95, 8.84, 9.78], [1.6, 10.48, 5.86]], "Fe": [[0.62, 7.06, 0.18], [7.2, 8.23, 5.03], [0.15, 10.96, 1.4], [2.8, 4.8, 3.02], [10.47, 5.55, 6.84], [1.78, 2.88, 4.32], [0.26, 0.98, 3.71], [2.84, 8.89, 4.71], [2.16, 3.65, 6.7], [0.35, 2.89, 10.21], [2.43, 6.53, 9.54], [9.08, 7.55, 6.17], [4.29, 10.42, 5.98], [6.22, 3.5, 9.86], [3.29, 0.08, 8.37], [4.39, 5.02, 10.15], [8.14, 7.9, 1.08], [9.39, 6.57, 10.71], [6.82, 6.96, 7.35], [0.27, 7.57, 8.55], [9.98, 1.66, 8.44]], "Nb": [[6.97, 0.03, 4.59], [0.57, 10.43, 8.05], [8.13, 5.01, 5.55], [2.89, 8.46, 7.46], [3.64, 2.08, 10.93], [0.37, 1.61, 6.26], [6.04, 0.62, 9.73], [7.11, 9.73, 7.1], [5.13, 8.46, 3.59], [2.82, 0.44, 3.93], [8.99, 2.04, 4.52], [4.26, 5.8, 7.57]], "Zr": [[9.87, 10.26, 5.39], [0.59, 7.86, 5.8], [8.1, 10.82, 0.75], [4.49, 2.72, 8.03], [4.02, 10.03, 10.78], [3.66, 7.19, 0.88], [5.27, 0.25, 2.16], [8.93, 4.31, 9.06], [1.95, 4.61, 0.54], [4.26, 3.95, 5.15], [10.29, 9.24, 10.37], [10.12, 2.26, 1.55], [7.74, 4.38, 0.79], [7.14, 8.58, 9.82], [7.44, 6.42, 3.06], [6.39, 3.3, 3.38], [1.35, 7.16, 2.94]]}}, "density": {"method": "The volume that VASP's r²SCAN gave after the learned potential's quench.", "known_error": "Against 31 measured amorphous metals it was 3% high on average, and its root-mean-square error in a change was 9%.", "g_per_cm3": 8.17}}